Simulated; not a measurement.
{"formula": "ZnInGaO4", "space_group": "R3m", "property": "point defect", "of": {"defect": "Zr on In's site"}, "method": {"name": "DD-RSH-CAM supercell at one k-point, with the atoms relaxed from where r²SCAN left them after a search in PBEsol, and corrected for its size, with r²SCAN's changes of energy in a larger supercell of 175 atoms", "program": "VASP 6.6.1, with our DFT code for the band gap and the permittivities, and pydefect 0.10.1 for the correction", "known_error": "Seventeen donors' levels were 0.19 eV from measured ones on average, but the six deeper than 0.1 eV were 0.4 off and the worst 1.7; those tests had no larger supercell and no relaxation in the hybrid. This method failed a later check on impurities of many sorts, though it would have passed without the cases in Ge. It missed 6 of 24 measured levels, and we allowed at most a fifth. With each missed one put at a band edge, it was off by 19% of the gap on average, and a guess of mid-gap by 28%. That leaves out 82 more, which it hadn't settled or hadn't been run for. Of the 17 in hosts other than Ge it missed 3, and was off by 14%, against that guess's 25%."}, "notes": ["Charges from +1 to −1 were calculated, in a supercell of 63 atoms whose images lie 9.9 Å apart. There, at one mean-value k-point, away from Γ, VASP relaxed 13 defect structures with PBEsol, and then, with r²SCAN, the best at each charge that the defect held. A relaxation stops, often at its first step in the second functional, once it is predicted to gain under 4 meV more in the first or 8 meV in the second, and that gain is counted. One that runs out of steps may have up to 50 meV left. The size correction (after Kumagai and Oba) uses a static permittivity of 9.4 to 13.0 by axis.", "Only the nearest neighbours are listed, so longer bonds may be left out.", "The remaining notes are on the crystal's structure and ground state.", "The gap of an oxide of Zn, Cd, In or tetravalent Sn in r²SCAN is often half the real one."], "caution": "Some of these results are doubtful; see the notes after them.", "structure": {"cell": {"a": 3.311, "c": 25.764}, "sites": [["Zn", "3a", 0, 0, 0], ["In", "3a", 0, 0, 0.2157], ["Ga", "3a", 0, 0, 0.4316], ["O", "3a", 0, 0, 0.0977], ["O", "3a", 0, 0, 0.3553], ["O", "3a", 0, 0, 0.5074], ["O", "3a", 0, 0, 0.9235]], "relaxed_in": "r²SCAN", "starting_structure": "a calculated one from the Materials Project"}, "values": {"host_band_gap_eV": 4.47, "stable_charges": [1, 0], "further_charges_may_be_stable": true, "transition_levels": [{"charges": "+1/0", "above_valence_band_eV": 4.44, "below_conduction_band_eV": 0.03, "kind": "shallow donor"}]}, "ground_state": {"method": "r²SCAN", "program": "our DFT code", "energy_above_hull_meV_per_atom": 22, "magnetic_order": "none"}, "notes_on_the_results": {"notes": ["VASP then relaxed the perfect cell and two of the defect's structures in DD-RSH-CAM, on the same lattice. The perfect cell's atoms moved by up to 0.02 Å, which gained 0.05 eV, and the defect's structures were given the same moves beforehand. The valence-band top is the perfect cell's highest level, moved by r²SCAN's step from its k-point to the true top. The gap of 4.47 eV is DD-RSH-CAM's by our DFT code on r²SCAN's structure, plus the 0.05 eV by which relaxing widened it at the cell's k-point. DD-RSH-CAM's share of exact exchange falls from 100% at short range to 24% at long range, which is the inverse of the crystal's electronic permittivity, and is half way between at 0.3 Å.", "With r²SCAN, VASP also relaxed the states that are stable or nearly so in a larger supercell, of 175 atoms whose images lie 12.8 Å apart, and corrected them likewise. That changed their energies by −0.01 eV at +1. DD-RSH-CAM wasn't run in that cell, and its energies at those charges are given the same changes.", "As the Fermi level rises through the gap, the defect's charge goes from +1 to 0. (+1/0) is shallow: no deeper state of its electron was found, and a hydrogen-like model with a calculated band mass of 0.23 free-electron masses binds it by roughly 0.029 eV. No negative state was found to be stable in the gap.", "Counting from the valence-band top, the study from r²SCAN's energies, in HSE06's gap of 3.0 eV, has (+1/0) shallow, about 0.029 eV from the conduction-band bottom by a hydrogen-like model.", "At a charge of +1, it has 6 O at 2.09 to 2.17 Å, where In had 6 O at 2.18 Å.", "In DD-RSH-CAM some of the charge is in a band at a charge of 0, so that state is left out.", "The defect's own relaxation in DD-RSH-CAM gained 0.03 eV at +1.", "Where Zr has a partly filled d or f shell, its levels are less sure, since its starting structures and spins come from semilocal functionals, and a hybrid too can misplace such a shell. At a charge of −1 the extra electrons spread widely from each of the search's usual starting structures that settled in PBEsol, whose conduction band lies too low. So four distorted starting structures were relaxed again at a k-point where that band lies 1.12 eV higher. None gave a settled structure with those electrons localised in the gap. A DX centre isn't ruled out.", "These further numbers aren't settled. A state at a charge of 0 isn't counted, since some of the charge is in a band. If it is counted, then by DD-RSH-CAM's own states, at +1 and 0, (+1/0) lies 0.39 eV inside the conduction band. The energy of so spread an electron depends on the cell. At its one k-point, the perfect crystal's lowest empty level lies 0.99 eV above the conduction-band bottom, and the electron gains up to 0.48 eV by exchange with itself.", "A shallow level's depth isn't the hybrid's own, since the model takes its mass and permittivity from the study in r²SCAN. In our tests on nine oxides of Zn, Cd or main-group metals, DD-RSH-CAM's gap was always wider than the measured one, by 0.7 eV on average. So this gap may be too wide, and levels may lie nearer one edge or both than is given.", "The functionals r²SCAN, HSE06 and DD-RSH-CAM agree that this defect can turn positive (a donor level), and that it is stable at a charge of +1 and 0. A level counts here however deep it is, and needn't dope the crystal. Further charges may be stable in each. The one level that can be compared is (+1/0): r²SCAN, HSE06 and DD-RSH-CAM make it shallow by the same hydrogen-like model, and differ by under 1% of the gap. These results aren't independent: each hybrid starts from r²SCAN's structures and spins and tries no other charge, and r²SCAN takes HSE06's band edges.", "Across a series of dopants on In's site in this crystal, r²SCAN, HSE06 and DD-RSH-CAM only partly agree on the trend of the levels that all three give as values. Among 10 dopants, 23 pairs of those levels have the same charges and lie at least 5% of the gap apart in some functional, and all three put 18 of these pairs in the same order. That leaves out any level that one of them doesn't settle, on which they may agree less. On whether a dopant can turn positive, negative, both or neither anywhere in the gap, they agree for 10 of the 11 whose stable charges all three give."]}, "run_times": {"this_property": ["Our DFT code, r²SCAN DFPT permittivity and Born charges with their ground state (7 atoms, 256 k-points, further k-points of its own for the field's response): 12 s on 16 vCPUs (AMD EPYC).", "Our DFT code, RPA@r²SCAN dielectric matrix at one q-point with its ground state (7 atoms, 16 k-points, 732 empty bands, 150 eV screening cutoff): 9 s on 4 vCPUs (AMD EPYC).", "Our DFT code, DD-RSH-CAM single point (7 atoms, 121 k-points): 15 s on 16 vCPUs (AMD EPYC).", "Our DFT code, DD-RSH-CAM's screened stand-in single point with band energies (7 atoms, 121 k-points, bands at 3 k-points): 36 s on 16 vCPUs (AMD EPYC).", "Our DFT code, r²SCAN single point (7 atoms, 121 k-points): 4 s on 4 vCPUs (AMD EPYC).", "Our DFT code, HSE06 single point with band energies (7 atoms, 121 k-points, bands at 3 k-points): 31 s on 16 vCPUs (AMD EPYC).", "Our DFT code, r²SCAN single point with band energies (7 atoms, 432 k-points, bands at 4 k-points): 5 s on 4 vCPUs (AMD EPYC).", "Our DFT code, r²SCAN DFPT Γ-point phonons, permittivity and Born charges with their ground state (7 atoms, 256 k-points, further k-points of its own for the field's response): 15 s on 16 vCPUs (AMD EPYC).", "pydefect, finite-size charge corrections, 13 runs: 1 to 3 s each on 4 vCPUs, summing to 26 s.", "Its runs, timed or not, include those on the perfect crystal, and the semilocal search for the defect's structures."]}}